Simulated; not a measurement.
{"formula": "ZrS", "space_group": "P4/nmm", "property": "pair of antisites", "of": {"defect": "S and Zr on each other's sites", "charge": 0}, "method": {"name": "r²SCAN supercell, relaxed in a fixed cell", "program": "dft", "known_error": "It wasn't checked against measurement; in seven tests a larger cell changed it by up to 0.34 eV, and may change it by more where the two atoms aren't neighbours or leave their sites."}, "notes": ["Two nearby atoms of unlike elements, from among S and Zr, were exchanged in a supercell of 48 atoms that repeats every 9.8 Å, and all atoms were relaxed in the fixed cell."], "values": {"energy_to_exchange_two_nearby_atoms_eV": 3.75}, "structure": {"origin_choice": 2, "cell": {"a": 3.602, "c": 5.552}, "sites": [["Zr", "2c", 0.25, 0.25, 0.1861], ["S", "2c", 0.25, 0.25, 0.7036]], "relaxed_in": "r²SCAN", "starting_structure": "a calculated one from the Materials Project"}, "ground_state": {"method": "r²SCAN", "program": "dft", "energy_above_hull_meV_per_atom": 197, "magnetic_order": "none"}, "notes_on_the_results": {"notes": ["The cheapest pair is S–Zr (2.87 Å), whose exchange takes 3.75 eV.", "The mean distance to the atoms that were nearest to each site goes from 2.67 to 3.10 Å with Zr on S's site (1 S and 5 Zr, which end at 2.49 to 3.71 Å) and from 2.67 to 2.80 Å with S on Zr's site (1 Zr and 5 S, which end at 2.49 to 2.97 Å). The distances that shorten by 0.4 Å or more, to under 3.6 Å, are 1 S–Zr from 2.87 to 2.46 Å, 4 S–Zr from 3.28 to 2.61 Å and 4 S–Zr from 3.41 to 2.76 Å. Besides, 2 S and 1 Zr move by 0.6 to 1.2 Å.", "A learned potential (PET-OMat) gave DFT its first guesses, and found no other low minimum by pushing the atoms around this pair, leaving aside any in which it goes back. Also relaxed: S–Zr (2.62 Å), 0.89 eV higher; S–Zr (2.68 Å), 0.94 eV higher. That comparison is only on the relaxation's coarser k-points. The relaxation kept any symmetry that the pair has, which may be all that stops its atoms from going back.", "The remaining notes are on the crystal's structure and ground state.", "The crystal lies 197 meV per atom above another structure of this formula, one built by analogy with a form of HfS, in space group P-6m2."]}, "run_times": {"this_property": ["The learned potential PET-OMat, relaxations of a supercell with an antisite pair (48 atoms, 3 defect positions): 29 s on 16 vCPUs (Intel Xeon).", "r²SCAN relaxation in a fixed cell, 4 runs (48 atoms, 3×3×3 k-mesh): from 58 s (6 steps) to 1.9 min (5 steps) on 16 vCPUs, summing to 5.6 min.", "r²SCAN single point, 8 runs: from 19 s (4 atoms, 2,160 k-points) to 2.5 min (48 atoms, 180 k-points) on 16 vCPUs (AMD EPYC), summing to 12 min.", "r²SCAN single point (4 atoms, 324 k-points): 6 s on 4 vCPUs (AMD EPYC).", "Together these used 4.7 vCPU-hours.", "Its runs, timed or not, include those on the perfect crystal."]}}